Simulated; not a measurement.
{"formula": "Ca2Pd(PO4)2", "space_group": "C2/m", "property": "electronic permittivity and Born charges", "method": {"name": "HSE06 perturbation theory, with the ions held, on the structure from r²SCAN", "program": "dft", "known_error": "In our tests of HSE06 on 19 crystals without moments, the electronic permittivity was typically 2% from the measured one, and at worst 35% too low."}, "notes": ["The indices and the reflectance, at normal incidence, hold well below the gap and above the vibrations, and the polarisability is by Clausius and Mossotti's relation. A single permittivity is a mean over directions, and the single index and the reflectance follow from the mean electronic permittivity. The principal indices are listed lowest first, and the birefringence is their spread.", "Tensors have x along a and y in the plane of a and b, and a Born tensor is that of the atom at its site's listed position, with a row for each direction of the field. An element's sites are numbered in the structure's order.", "The structure's stability wasn't tested in HSE06.", "The remaining notes are on the crystal's structure and ground state.", "In our tests on compounds of Rh, Ir, Pd, Pt or Au with oxygen or a halogen, the gap in r²SCAN was typically 30 to 50% narrower than HSE06's, which may itself be too wide."], "structure": {"cell": {"a": 11.203, "b": 5.095, "c": 6.298, "beta": 107.99}, "sites": [["Ca", "4i", 0.3349, 0, 0.2786], ["Pd", "2a", 0, 0, 0], ["P", "4i", 0.3465, 0, 0.7756], ["O", "4i", 0.2147, 0, 0.6108], ["O", "4i", 0.4478, 0, 0.6629], ["O", "8j", 0.1425, 0.258, 0.0656]], "relaxed_in": "r²SCAN", "starting_structure": "a calculated one, made by putting other elements into a structure from the Materials Project or the Crystallography Open Database and relaxing it with the learned potential PET-OMat"}, "values": {"electronic_permittivity": 2.92, "refractive_index": 1.71, "principal_refractive_indices": [1.627, 1.737, 1.762], "birefringence": 0.136, "reflectance_below_the_gap": 0.069, "electronic_polarisability_Å3_per_formula_unit": 15.9, "electronic_permittivity_tensor": [[2.91, 0, 0.17], [0, 3.11, 0], [0.17, 0, 2.75]], "born_charges_e": [{"site": "Ca", "mean": 2.49, "tensor": [[2.67, 0, -0.12], [0, 2.18, 0], [-0.11, 0, 2.62]]}, {"site": "Pd", "mean": 1.73, "tensor": [[1.95, 0, 0.6], [0, 2.6, 0], [0.85, 0, 0.64]]}, {"site": "P", "mean": 3.42, "tensor": [[2.71, 0, 0.54], [0, 4.13, 0], [-0.15, 0, 3.42]]}, {"site": "O1", "mean": -1.65, "tensor": [[-1.6, 0, -0.5], [0, -1.62, 0], [-0.3, 0, -1.74]]}, {"site": "O2", "mean": -1.65, "tensor": [[-2.06, 0, 0.18], [0, -1.13, 0], [0.34, 0, -1.76]]}, {"site": "O3", "mean": -1.74, "tensor": [[-1.35, -0.37, -0.2], [-0.35, -2.43, -0.7], [-0.1, -0.56, -1.43]]}]}, "ground_state": {"method": "r²SCAN", "program": "dft", "energy_above_hull_meV_per_atom": 37, "magnetic_order": "none"}, "run_times": {"this_property": ["HSE06 single point (13 atoms, 30 k-points): 10 s on 16 vCPUs (AMD EPYC).", "HSE06 DFPT permittivity and Born charges with their ground state (13 atoms, 30 k-points, further k-points of its own for the field's response): 45 s on 16 vCPUs (AMD EPYC).", "Together these used 15 vCPU-minutes."]}}